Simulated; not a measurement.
{"formula": "BaSrGa2Si2", "space_group": "P-3m1", "property": "surface energy and work function", "of": {"face": "(0 0 0 1)", "termination": "half a plane of Ba, with Ga at 2.53 Å beneath it as cut"}, "method": {"name": "r²SCAN on a slab", "program": "dft", "known_error": "In our r²SCAN tests, work functions were 0.2 eV too low on average and up to 0.7 (37 faces of 16 crystals), and five elements' mean surface energies within 21% of measurement; compounds' are untested."}, "notes": ["The surface stress is rough: in our test on one face of a metal, it went from 0.8 to 1.9 N/m with the mesh and the thickness.", "The cut leaves half of one plane on each side, and a face that ends in a whole plane can have very different values.", "The cut breaks 19.7 Ba–Ga (3.50 Å), 19.7 Ba–Si (3.59 Å) and 13.1 Ba–Ba (4.20 Å) bonds per nm², for the two new faces together.", "The slab is bare and stoichiometric. A learned potential (PET-OMat) chose its cut and starting positions, from which r²SCAN relaxed it. A reconstruction may have been missed, and no other thickness was tried."], "caution": "Some of these results are doubtful; see the notes after them.", "structure": {"cell": {"a": 4.197, "c": 9.944}, "sites": [["Ba", "1a", 0, 0, 0], ["Sr", "1b", 0, 0, 0.5], ["Ga", "2d", "1/3", "2/3", 0.2546], ["Si", "2d", "1/3", "2/3", 0.7343]], "relaxed_in": "r²SCAN", "starting_structure": "a calculated one from the Alexandria database", "slab": {"atoms": 24, "thickness_A": 19.9, "surface_cell": {"a": 4.2, "b": 7.27, "gamma": 90.0}}}, "values": {"surface_energy_J_per_m2": 0.94, "work_function_eV": 2.12, "tensile_surface_stress_averaged_over_directions_N_per_m": 0.9, "outer_atoms_move_out_from_slab_middle_A": {"Ba": -0.16}}, "ground_state": {"method": "r²SCAN", "program": "dft", "energy_above_hull_meV_per_atom": 2, "magnetic_order": "none"}, "notes_on_the_results": {"notes": ["Those differ slightly, which adds to the error of any difference between the runs, and can by itself fail a check.", "Another cut of this face gives 0.88 J/m², as the mean of its two sides."]}, "run_times": {"this_property": ["The learned potential PET-OMat, first guess at the structure, which DFT may not use (6 atoms): 7 s on 4 vCPUs (AMD EPYC).", "The learned potential PET-OMat, screening and relaxations of candidate slabs, 3 runs (at most 112 atoms): from 18 s (1 face) to 3.2 min (13 faces) on 16 vCPUs (AMD EPYC), summing to 4.2 min.", "r²SCAN relaxation in a fixed cell, 5 runs (cell with vacuum): from 15 s (12 atoms, 81 k-points, 6 steps) to 1.8 min (48 atoms, 20 k-points, 7 steps) on 16 vCPUs (Intel Xeon), summing to 5.9 min.", "r²SCAN single point, 5 runs: from 33 s (12 atoms, 728 k-points) to 68 s (24 atoms, 78 k-points, cell with vacuum) on 16 vCPUs, summing to 4.0 min.", "r²SCAN single point, 4 runs: from 26 s (6 atoms, 1,183 k-points) to 1.7 min (6 atoms, 1,495 k-points) on 4 vCPUs (Intel Xeon), summing to 4.3 min.", "r²SCAN single point (24 atoms, 104 k-points, cell with vacuum): 86 s on 16 vCPUs (Intel Xeon).", "Together these used 4.4 vCPU-hours.", "These runs were for 5 cuts of its faces together."]}}